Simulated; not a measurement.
{"formula": "La3Ga2Sn2", "space_group": "Immm", "property": "a calculation that gave no result", "of": {"calculation": "magnetocrystalline anisotropy", "settings": {"functional": "r2SCAN", "self-consistent": false}}, "method": {"name": "magnetocrystalline anisotropy, for the crystal as relaxed in r²SCAN", "program": "dft"}, "notes": ["The remaining notes are on the crystal's structure and ground state.", "r²SCAN can give a metal moments that are too large, or that the real one lacks, and can choose the wrong order."], "caution": "The crystal's structure or ground state is in some doubt; see the notes after the results.", "structure": {"cell": {"a": 4.397, "b": 4.645, "c": 19.628}, "sites": [["La", "2a", 0, 0, 0], ["La", "4j", 0.5, 0, 0.184], ["Ga", "4i", 0, 0, 0.4381], ["Sn", "4j", 0.5, 0, 0.3585]], "relaxed_in": "r²SCAN", "starting_structure": "a calculated one from the Alexandria database"}, "ground_state": {"method": "r²SCAN", "program": "dft", "energy_above_hull_meV_per_atom": 25, "magnetic_order": "antiferromagnetic", "kind_of_order_is_decided_in_this_method": false}, "notes_on_the_results": {"notes": ["The anisotropy is not settled, since the spins' response to spin–orbit coupling could not be solved.", "The remaining notes are on the crystal's structure and ground state.", "The magnetic order is undecided, since the lowest states are too close to rank with confidence."]}, "run_times": {"this_calculation": ["r²SCAN single point with force-theorem magnetic anisotropy, stopped by an error (14 atoms, 98 k-points, spin-polarised): 95 s on 16 vCPUs (AMD EPYC)."]}}